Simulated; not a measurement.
{"formula": "Ca2BeN2", "space_group": "I4/mmm", "property": "effective masses", "method": {"name": "r²SCAN without spin–orbit coupling or phonons, as the bare bands' conductivity masses, averaged over each edge's carriers at 300 K", "program": "The DFT code and BoltzTraP2 26.3.1", "known_error": "In our tests against HSE06 with spin–orbit coupling, r²SCAN's mean masses were 8% off for the electrons of 12 semiconductors and 13% off for the holes of nine, which were mostly too light."}, "notes": ["A carrier's mass is the harmonic mean over directions.", "The distance to the next band is the least at one k-point, among the states within 0.1 eV of the edge.", "Coordinates of k are in the reciprocal axes of the conventional cell.", "The remaining notes are on the crystal's structure and ground state.", "The gap in r²SCAN is typically 20 to 30% too narrow, by our tests."], "values": {"electron_mass_mₑ": 0.36, "electron_masses_by_direction_mₑ": {"in the ab plane": 0.43, "along c": 0.28}, "electron_density_of_states_mass_mₑ": 0.36, "effective_density_of_conduction_states_at_300_K_per_cm3": 5.4e+18, "conduction_bottom_at": "Γ", "distance_to_the_next_conduction_band_eV": 1.5, "hole_mass_mₑ": 1.1, "hole_masses_by_direction_mₑ": {"in the ab plane": 0.76, "along c": 15}, "hole_density_of_states_mass_mₑ": 2.9, "effective_density_of_valence_states_at_300_K_per_cm3": 1.2e+20, "valence_top_at": "zone-boundary point k = (0, 0, 1)", "distance_to_the_next_valence_band_eV": 0.0}, "structure": {"cell": {"a": 3.544, "c": 11.504}, "sites": [["Ca", "4e", 0, 0, 0.3442], ["Be", "2a", 0, 0, 0], ["N", "4e", 0, 0, 0.1334]], "relaxed_in": "r²SCAN", "starting_structure": "a calculated one, made by putting other elements into a structure from the Materials Project or the Crystallography Open Database and relaxing it with the learned potential PET-OMat"}, "ground_state": {"method": "r²SCAN", "program": "dft", "energy_above_hull_meV_per_atom": 0, "magnetic_order": "none"}, "notes_on_the_results": {"notes": ["Two bands meet at the valence top, to within 5 meV."]}, "run_times": {"this_property": ["r²SCAN single point with band energies, 7 runs (5 atoms, 147 k-points): from 5 s (bands at 194 k-points) to 9 s (bands at 320 k-points) on 4 vCPUs, summing to 48 s.", "BoltzTraP2, band interpolation and Boltzmann transport (5 atoms, 3 bands, 462 irreducible k-points): 28 s on 4 vCPUs (AMD EPYC).", "Together these used 5.1 vCPU-minutes."]}}